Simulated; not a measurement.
{"formula": "Sc2Ga2Te", "space_group": "R-3m", "property": "phonon-limited electrical resistivity", "method": {"name": "Harmonic phonons and their coupling to the electrons by linear response in PBEsol, with spin–orbit coupling, and then the Boltzmann equation, whose result our own script scales to the converged plasma energy", "program": "dft", "known_error": "In our tests on 16 heavy metals it gave 0.6 to 1.3 times the measured resistivities, and typically 0.85 times."}, "notes": ["The mesh of phonons stands for a supercell 12 Å wide. The electrons' smearing of 0.4 eV, with which the phonons were calculated, can hide a weak charge-density wave. For the sums over the Fermi surface, the phonons and their coupling were interpolated onto a much denser mesh.", "The resistivity that is given without an axis is the inverse of the conductivity's mean over directions, the mean free path is a mean too, and the plasma energy a root mean square.", "In our tests on 19 superconductors, which were without spin–orbit coupling, λ in PBEsol missed the value inferred from experiment by a factor of 1.4 on average.", "It's in PBEsol since we don't run r²SCAN's linear response with spin–orbit coupling."], "caution": "Some of these results are doubtful; see the notes after them.", "structure": {"cell": {"a": 4.054, "c": 22.518}, "sites": [["Sc", "6c", 0, 0, 0.4156], ["Ga", "6c", 0, 0, 0.1828], ["Te", "3a", 0, 0, 0]], "relaxed_in": "r²SCAN", "starting_structure": "a guess, made by putting other elements into another crystal's structure, and relaxing or resizing it with learned potentials"}, "values": {"resistivity_300K_microohm_cm": 24, "resistivity_by_axis_300K_microohm_cm": {"a": 24, "c": 25}, "resistivity_rise_300K_percent_per_K": 0.37, "resistivity_77K_microohm_cm": 3.4, "resistivity_of_8nm_wire_along_best_of_three_axes_300K_microohm_cm": 67, "current_weighted_mean_free_path_300K_nm": 17, "drude_lifetime_300K_fs": 28, "electronic_thermal_conductivity_by_wiedemann_franz_300K_W_per_m_K": 30, "plasma_energy_eV": 2.7, "plasma_energy_by_axis_eV": {"a": 2.6, "c": 2.9}, "root_mean_square_fermi_speed_1e6_m_per_s": 0.54, "states_of_both_spins_at_fermi_level_per_eV_per_atom": 0.2, "electron_phonon_coupling_lambda": 0.14, "transport_electron_phonon_coupling": 0.15, "phonon_energy_below_which_half_of_the_transport_coupling_lies_meV": 23, "phonon_energy_below_which_half_of_the_resistivity_at_77K_lies_meV": 14}, "ground_state": {"method": "r²SCAN", "program": "dft", "energy_above_hull_meV_per_atom": 3, "magnetic_order": "none"}, "notes_on_the_results": {"notes": ["The values aren't for the structure given, but for the one to which it relaxes again in PBEsol without spin–orbit coupling, where its volume is 3.4% smaller.", "In μΩ cm, the resistivity is 1207 times the transport coupling, λ_tr, over the square of the plasma energy in eV, times 0.95 for how fully 300 K excites the phonons, and times 0.98 for the rest: the current favours the states that scatter least, and the bands change within kT of the Fermi level. The rise with temperature and the value at 77 K are by Ziman's formula, which at 77 K lay 10 to 80% above the full Boltzmann equation in our tests.", "The wire is a square one along c, the best of three directions at right angles, whose walls scatter every electron diffusely. Wires in other directions may differ: in our two tests on cubic metals, they gave up to 7% more in NiAl, and about twice as much in ReO₃.", "The mean free path isn't scaled to the converged plasma energy, and its convergence with the mesh for the Fermi surface wasn't checked. With an eighth of the points on the mesh for the Fermi surface, the resistivity comes out within 1%, and the wire's differs by 1%. The full mesh's density of states is within 3% of the converged one. The phonons' own mesh wasn't refined. At q = (0, 0, 1.5) and q = (0.5, 0, 0.5) in the reciprocal axes of the cell that is given, where a distortion would double the primitive cell, the phonons are merely interpolated, so an instability there could be missed."]}, "run_times": {"this_property": ["PBEsol single point, 2 runs (5 atoms): 6 s (100 k-points) and 8 s (864 k-points) on 4 vCPUs (Intel Xeon).", "PBEsol relaxation (5 atoms, 392 k-points, 5 steps): 15 s on 4 vCPUs (Intel Xeon).", "PBEsol+SOC DFPT electron–phonon coupling with its ground state, Boltzmann resistivity and Eliashberg equations (5 atoms, 432 k-points, 16-point q-mesh, 8,192-point fine k- and q-mesh): 15 min on 60 vCPUs (Intel Xeon).", "Together these used 15 vCPU-hours."]}}